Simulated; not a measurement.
{"formula": "Hg2Mn2SF6", "space_group": "Fd-3m", "property": "magnetic ground state among collinear orders", "method": {"name": "r²SCAN+U (U = 1.7 eV on Mn)", "program": "dft", "known_error": "On oxides and halides with a U in our tests, it told rightly whether a magnet has a net moment or is an antiferromagnet in 158 of 184, missed measured ordered moments by 0.3 μB on average, and gave an order to 10 of 11 that really have none. Its competing phases and elements may have used one too. Put on one zero, their energies agreed within 0.13 meV per atom in nine of ten, but about one magnetic run in fifty ended in another state."}, "notes": ["The moments are spins alone, and a site's is that within a sphere whose radius is about 0.4 of its atom's shortest bond.", "The values with spin–orbit coupling rest on a further run, with no atom moved and the spins started along c. All the others leave it out.", "In our tests on five chlorides and bromides, the gap in r²SCAN with a U was up to 1.5 eV too narrow. We have tested no fluoride, whose gap may be several eV too narrow."], "caution": "Some of these results are doubtful; see the notes after them.", "structure": {"origin_choice": 2, "cell": {"a": 11.013}, "sites": [["Hg", "16c", 0, 0, 0], ["Mn", "16d", 0.5, 0.5, 0.5], ["S", "8a", 0.125, 0.125, 0.125], ["F", "48f", 0.4233, 0.125, 0.125]], "relaxed_in": "r²SCAN+U (U = 1.7 eV on Mn)", "starting_structure": "a measured one from the Crystallography Open Database"}, "values": {"magnetic_order": "antiferromagnetic", "kind_of_order_is_decided_in_this_method": true, "net_moment_μB_per_formula_unit": 0.0, "site_moments_μB": {"Mn": [4.27, -4.27], "F": [0.05, -0.05, 0.0]}, "with_spin_orbit": {"sizes_of_spin_moments_μB": {"Mn": 4.27}}, "without_it_on_the_same_k_points": {"sizes_of_spin_moments_μB": {"Mn": 4.27}}, "list_of_orders": [{"order": "the ground state's order (spins opposed in 2/3 of the Mn–Mn pairs at 3.89 Å and 2/3 at 6.74 Å)", "energy_meV_per_magnetic_atom": -9.9}, {"order": "spins opposed in 2/3 of the Mn–Mn pairs at 3.89 Å and 1/3 at 6.74 Å", "energy_meV_per_magnetic_atom": -9.7}, {"order": "spins opposed in half of the Mn–Mn pairs at 3.89 Å and half at 6.74 Å", "energy_meV_per_magnetic_atom": -7.6}, {"order": "spins opposed in 1/3 of the Mn–Mn pairs at 3.89 Å and 2/3 at 6.74 Å", "energy_meV_per_magnetic_atom": -4.9}, {"order": "parallel spins", "energy_meV_per_magnetic_atom": 0}]}, "ground_state": {"method": "r²SCAN+U", "program": "dft", "energy_above_hull_meV_per_atom": 0}, "notes_on_the_results": {"notes": ["By their coarse meshes of k-points, the list's energies can be several meV off.", "Spins are opposed in 2/3 of the Mn–Mn pairs at 3.89 Å. The spins form alternating (100) layers, 2.8 Å apart.", "This is the lowest state found from five collinear starts. The list's distances and energies, per Mn, are from rougher runs with fewer k-points, on the structure relaxed from parallel spins. With the full k-points, and relaxed only where that promised a gain, this state lies 10.0 meV per Mn below parallel spins. Relaxing this order promised next to no gain, so its structure is the one to which the parallel start relaxed.", "The electrons with a U may settle in several states, and this is the lowest that a search found in this cell."]}}